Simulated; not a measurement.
{"formula": "HgInGaSe4", "space_group": "I-4", "property": "spin–orbit splittings at the band edges", "method": {"name": "r²SCAN with spin–orbit coupling", "program": "dft", "known_error": "In our tests on 11 semiconductors with no atom heavier than tellurium, r²SCAN's split-off energies were typically 5% under the measured ones (in Carrier and Wei, arXiv:cond-mat/0403409), while its gaps are usually too narrow, and its spin splittings have had only one test against measurement (Sakano et al., arXiv:1205.3005)."}, "notes": ["The bands, and so the gap, were made self-consistent with spin–orbit coupling, with no atom moved.", "The remaining notes are on the crystal's structure and ground state.", "The gap in r²SCAN+rVV10 is typically 20 to 30% too narrow, by our tests.", "With spin–orbit coupling a gap in r²SCAN+rVV10 is usually too narrow, so it needn't be nearer the real one than the gap without."], "structure": {"cell": {"a": 5.757, "c": 11.3}, "sites": [["Hg", "2a", 0, 0, 0], ["In", "2c", 0, 0.5, 0.25], ["Ga", "2b", 0, 0, 0.5], ["Se", "8g", 0.205, 0.2559, 0.6334]], "relaxed_in": "r²SCAN+rVV10", "starting_structure": "a calculated one from the Open Quantum Materials Database"}, "values": {"r²SCAN_gap_without_the_coupling_eV": 1.25, "r²SCAN_gap_with_the_coupling_eV": 1.13, "valence_top_at": "Γ", "conduction_bottom_at": "Γ", "valence_split_off_energy_eV": 0.36, "valence_spin_splitting_meV": 0, "valence_spin_splitting_coefficient_α_eV_Å": "under 0.05", "conduction_spin_splitting_meV": 0, "conduction_spin_splitting_coefficient_α_eV_Å": "under 0.05"}, "ground_state": {"method": "r²SCAN+rVV10", "program": "dft", "energy_above_hull_meV_per_atom": 0, "magnetic_order": "none"}, "notes_on_the_results": {"notes": ["Without the coupling, the valence edge at Γ has three levels within 79 meV. With it, the second pair of levels there lies 53 meV lower than the first, and the third 391 meV lower. That fits one threefold level which the crystal field has split, with a split-off energy of 359 meV, though the levels' orbitals weren't examined.", "Without the coupling, the conduction edge isn't a threefold level that lies clear of the other bands, so it gets no split-off energy.", "Spins at the valence edge: the band's two branches lie within 1 meV of each other. Near Γ they have no splitting that is linear in k, or one with a coefficient under 0.05 eV Å. The fit gives about 0.042, which is too small to be resolved here.", "Spins at the conduction edge: the band's two branches lie within 1 meV of each other. Near Γ they have no splitting that is linear in k, or one with a coefficient under 0.05 eV Å. The fit gives about 0.043, which is too small to be resolved here."]}, "run_times": {"this_property": ["r²SCAN single point, 2 runs (7 atoms): 10 s (4×4×4 k-mesh) and 16 s (200 k-points) on 4 vCPUs (Intel Xeon).", "r²SCAN single point with band energies, 2 runs (7 atoms, 4×4×4 k-mesh): 9 s (bands at 3 k-points) and 31 s (bands at 62 k-points) on 4 vCPUs (Intel Xeon).", "r²SCAN+SOC single point with band energies (7 atoms, 4×4×4 k-mesh, with a search for the band edges over many further k-points): 31 s on 16 vCPUs (Intel Xeon).", "Together these used 13 vCPU-minutes."]}}